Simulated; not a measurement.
{"subject": "A step of wet etching: the Ta–O bond of TaO(OH)₂–OTaO(OH)₂, attacked in water by Cl⁻, with 3 further water molecules", "context": "The cluster is a free molecule that stands for one site of Ta₂O₅, with no lattice to hold it. A metal starts with at most four neighbours here, fewer than it has in many solids, and so may react far more easily than its film. Its levels include its uptake of water, which is taken to be fast, so they aren't like for like with a nonmetal's. It can take up only the case's own few waters, which it shares with any second metal, so it may still have too few. The etchant is met in chloride baths. Clusters and etchants are crossed systematically, so this needn't be a workable etch, and one step's rate isn't a film's etch rate.", "cluster_smiles": "[O]=[Ta]([OH])([OH])[O:2][Ta:1](=[O])([OH])[OH]", "etchant_smiles": "[Cl-:3]", "numbered_atoms": "1 is the centre, 2 leaves it, and 3 or an atom like it attacks. Protons on N, O, S and halogens are free to move, so the names are of the starting forms.", "total_charge": -1, "method": {"search": "A learned potential (OrbMol-v2), with a correction for the solvent that we fitted to DFT, searched at random for the complexes, intermediates and saddles, with protons passing directly or by way of the other molecules. It kept only paths on which the named etchant breaks the named bond, though a water may bind the centre too, and which leave the cluster's other bonds whole. So an attack by another of the molecules, on another bond or on a capping group may be faster. It also left out structures with a further bridge to a metal, which can be much lower. Most of that search ran on a quicker network that we taught to copy the potential, which then refined the lowest. A second search tried more of the waters on each metal, and other ways of sharing them and their protons, at the minima and saddles of the likelier paths, and a third did so again at those that then seemed to decide the barrier. DFT converged those that seemed clearly lower, and ωB97M-V chose among them. B3LYP-D4 binds each of a metal's ligands about 10 kJ/mol more weakly than ωB97M-V. That, and its liking for H₃O⁺, were then allowed for in choosing those forms, the paths and the side wells. All structures are closed shells, so no path by way of radicals, or of the solid's own electrons and holes, was searched.", "structures_and_vibrations": "B3LYP-D4 in PySCF, in a C-PCM continuum of water with SMD's radii (but at least 2 Å for metals), then converged the lowest candidates, followed each saddle downhill to both its ends by relaxations in short steps, and gave the vibrations, by differences of its forces. Its basis is def2-SVP on H to F, and def2-TZVP on heavier atoms without the main groups' f functions, with diffuse functions on N, chalcogens and halogens. Every structure, vibration and energy here is from DFT or beyond. ", "energies": "Final energies are single points by PySCF, in the def2-TZVPD basis with density fitting, in SMD's continuum of water at 25 °C, with SMD18's radii for Br and I and at least 2 Å for each metal. Elements past Kr have def2's scalar-relativistic core potentials, and there is no other relativity, no spin–orbit coupling and no counterpoise correction. The second continuum is C-PCM, with 1.2 times the van der Waals radii (1.32 Å for H, and at least 2.4 Å for metals) and no surface tensions. The values in a vacuum are on the same structures. There most ions with two or more negative charges don't bind their last electrons, which only the basis holds in. CCSD(T) is a composite estimate of its basis limit in a vacuum, with ωB97M-V's solvation energy added: Hartree–Fock in quadruple zeta, MP2's correlation extrapolated from triple and quadruple zeta (both by PySCF), and Psi4's DLPNO-CCSD(T) less its local MP2 in triple zeta, with its normal cut-offs, but for a tight one on pairs and looser ones on triples. The bases are jun-cc-pV(n+d)Z for H, B to F and Al to Cl, cc-pwCVnZ for the d block, and aug-cc-pwCVnZ less its highest diffuse shell for the heavier p block, with core potentials from Cu on. The d block's outer cores and the heavier p block's d shells are correlated, and other cores are frozen. On 14 small reactions of ours, the local approximation was 0.014 eV (0.6% of their mean size) from canonical CCSD(T) on average, and at most 0.04 eV (3%), and bound every complex a little too weakly.", "charges_and_bond_orders": "Charges, Wiberg's bond orders (both in intrinsic atomic orbitals) and frontier levels are ωB97M-V's in SMD. Atoms are numbered by their lines in that point's own structure, and angles are in degrees.", "free_energies": "A free energy adds to each method's energy the zero-point and thermal terms of a rigid rotor and harmonic oscillator, with Grimme's free-rotor entropy for soft modes, at 1 mol/L. Each state is the lowest arrangement that was found for it, with no symmetry number or entropy of conformers, so values are for one bond. Changes of conformer and of hydrogen bonds, the moves of protons away from an intermediate's centre or within the reactants' and products' complexes, and a metal's uptake of water are all taken to be fast.", "barriers_and_rates": "The barrier is the largest rise in free energy along the path, from the separate reactants, their complex, or any intermediate that is reached before that rise's top. B3LYP-D4, with estimated thermal terms, judges which minima off the path are so reached. But where such a minimum seemed deep enough to raise the barrier, and its way in lay within about 30 kJ/mol of that top, ωB97M-V at 25 °C settles it for all methods. Every method's barrier is along the path that is lowest by ωB97M-V, which needn't be its own lowest. Rates are Eyring's, with no tunnelling or recrossing. The continuum is that of pure water at 25 °C at every temperature, which is a rough stand-in for a hot or concentrated bath, and its own entropy is counted in the energy. Bringing molecules together costs a gas's entropy here, so a barrier from the separate reactants probably grows too fast with temperature, by roughly 15 kJ/mol in 100 K, and these rates give no reliable activation energy."}, "known_errors": "These calculations missed their check against measurements, in every method. On 31 measured rates of molecules in water, ωB97M-V's barriers are 13 kJ/mol (17%) off on average, which is over a hundredfold in rate. It orders 49 of 53 clearly different pairs of molecules' rates rightly, but its differences are about as far off as the measured ones are large. Against 19 etch rates of Si, Ge and their compounds, each taken as one site's barrier, it's 27 kJ/mol (30%) off, and orders only 16 of 21 clear pairs rightly, so it doesn't predict selectivities. Its 22 activation energies are 30 kJ/mol (51%) too low on average. No molecule tested an oxidation, fluoride's attack on Si, or any bond of Si or Ge but Si–O, and nothing tested HfO₂, ZrO₂, a low-k film or any III–V compound but AlN. For metals, ωB97M-V's barriers are 15 kJ/mol (29%) too low on average for eight exchanges on dissolved Al and Ga. Against nine etch rates of metals' oxides they are 44 (54%) too low, and order only 8 of 14 clear pairs rightly. In our own tests, three new searches in place of the one, with an earlier and less thorough way of following them up, moved 102 barriers by 4 kJ/mol (6%) on average, 13 of them by over 10, and by at most 26. Converging and vibrating the structures again in a triple-zeta basis on every atom moved 21 smaller cases' barriers by 1.2 kJ/mol (1.4%) on average, and by at most 4. The forces leave out the grid's response. Adding it, on a finer grid, moved 34 structures' free energies by 0.3 kJ/mol on average (0.4% of a typical barrier), and by at most 3.", "separate_reactants": {"about": "The zero of every level is the cluster alone at 1 mol/L, and the etchant together with its waters at 1 mol/L, each in the continuum. Its metal has taken up no more water there, so the other levels include any that it then binds. The etchant's waters are arranged as in a further search, for forms with fewer hydrogen bonds, whose softer vibrations lower the free energy. ", "cluster": {"centre": "Ta6", "centre's_charge": 2.02, "centre's_neighbours": [{"atoms": "Ta6–O5", "group": "O(Ta), which leaves", "length_ang": 1.925, "bond_order": 0.86, "charge": -0.82, "hydrogen_bonds_accepted": 0}, {"atoms": "Ta6–O7", "group": "O", "length_ang": 1.758, "bond_order": 1.72, "charge": -0.82, "hydrogen_bonds_accepted": 0, "angle_from_the_leaving_atom": 108}, {"atoms": "Ta6–O8", "group": "OH", "length_ang": 1.923, "bond_order": 0.92, "charge": -0.82, "hydrogen_bonds_accepted": 0, "angle_from_the_leaving_atom": 110}, {"atoms": "Ta6–O9", "group": "OH", "length_ang": 1.923, "bond_order": 0.91, "charge": -0.82, "hydrogen_bonds_accepted": 0, "angle_from_the_leaving_atom": 110}], "highest_filled_eV": -11.182, "lowest_empty_eV": 0.544}, "etchant_with_its_waters": {"molecules": "Cl⁻ + 3 H₂O", "highest_filled_eV": -9.739, "imaginary_modes_counted_as_real_per_cm": ["16i"]}}, "mechanism": "binding first: the metal takes a new group, beside its waters or in place of one, and the bond breaks afterwards", "lowest_path_found": [{"point": "the reactants' complex", "molecules": "Ta₂H₁₀O₁₀ + Cl⁻", "free_energy_at_25_C_kJ_per_mol": {"ωB97M-V": -64.4, "PBE0-D3(BJ)": -49.3, "r²SCAN-D4": -68.7, "LC-ωPBE-D3(BJ)": -62.0, "ωB97M-V in C-PCM": -115.2}, "energy_without_thermal_terms_by_ωB97M-V_kJ_per_mol": -153.7, "centre": "Ta6", "centre's_charge": 1.97, "centre's_neighbours": [{"atoms": "Ta6–O5", "group": "O(Ta), which leaves", "length_ang": 2.016, "bond_order": 0.65, "charge": -0.82, "hydrogen_bonds_accepted": 0}, {"atoms": "Ta6–O7", "group": "OH", "length_ang": 1.985, "bond_order": 0.76, "charge": -0.89, "hydrogen_bonds_accepted": 0, "angle_from_the_leaving_atom": 87}, {"atoms": "Ta6–O8", "group": "O", "length_ang": 1.789, "bond_order": 1.53, "charge": -0.85, "hydrogen_bonds_accepted": 1, "angle_from_the_leaving_atom": 98}, {"atoms": "Ta6–O9", "group": "OH", "length_ang": 2.032, "bond_order": 0.63, "charge": -0.86, "hydrogen_bonds_accepted": 1, "angle_from_the_leaving_atom": 81}, {"atoms": "Ta6–O12", "group": "OH", "length_ang": 1.964, "bond_order": 0.84, "charge": -0.84, "hydrogen_bonds_accepted": 0, "angle_from_the_leaving_atom": 160}]}, {"point": "saddle 1", "what": "Between the two ends of its descents, Ta6–Cl10 forms.", "unstable_mode_per_cm": "60i", "that_mode_mostly_changes": ["Ta6–Cl10"], "free_energy_at_25_C_kJ_per_mol": {"ωB97M-V": -34.0, "PBE0-D3(BJ)": -13.9, "r²SCAN-D4": -35.7, "LC-ωPBE-D3(BJ)": -30.6, "ωB97M-V in C-PCM": -88.6}, "energy_without_thermal_terms_by_ωB97M-V_kJ_per_mol": -122.6, "centre": "Ta6", "centre's_charge": 1.93, "centre's_neighbours": [{"atoms": "Ta6–O5", "group": "OH(Ta), which leaves", "length_ang": 2.125, "bond_order": 0.46, "charge": -0.8, "hydrogen_bonds_accepted": 0}, {"atoms": "Ta6–O7", "group": "O", "length_ang": 1.773, "bond_order": 1.64, "charge": -0.79, "hydrogen_bonds_accepted": 1, "angle_from_the_leaving_atom": 98}, {"atoms": "Ta6–O8", "group": "OH", "length_ang": 2.033, "bond_order": 0.63, "charge": -0.85, "hydrogen_bonds_accepted": 1, "angle_from_the_leaving_atom": 79}, {"atoms": "Ta6–O9", "group": "OH", "length_ang": 1.958, "bond_order": 0.85, "charge": -0.84, "hydrogen_bonds_accepted": 0, "angle_from_the_leaving_atom": 160}, {"atoms": "Ta6–Cl10", "group": "Cl", "length_ang": 3.444, "bond_order": 0.08, "charge": -0.82, "hydrogen_bonds_accepted": 2, "angle_from_the_leaving_atom": 61}, {"atoms": "Ta6–O12", "group": "OH", "length_ang": 1.965, "bond_order": 0.82, "charge": -0.86, "hydrogen_bonds_accepted": 0, "angle_from_the_leaving_atom": 86}]}, {"point": "intermediate 1", "what": "an intermediate with the bond whole, and a new group other than water on the metal", "molecules": "Ta₂H₁₀O₁₀Cl⁻", "free_energy_at_25_C_kJ_per_mol": {"ωB97M-V": -56.7, "PBE0-D3(BJ)": -33.5, "r²SCAN-D4": -53.0, "LC-ωPBE-D3(BJ)": -54.7, "ωB97M-V in C-PCM": -105.1}, "energy_without_thermal_terms_by_ωB97M-V_kJ_per_mol": -143.8, "centre": "Ta6", "centre's_charge": 1.85, "centre's_neighbours": [{"atoms": "Ta6–O5", "group": "OH(Ta), which leaves", "length_ang": 2.183, "bond_order": 0.4, "charge": -0.81, "hydrogen_bonds_accepted": 0}, {"atoms": "Ta6–O7", "group": "O", "length_ang": 1.787, "bond_order": 1.57, "charge": -0.78, "hydrogen_bonds_accepted": 1, "angle_from_the_leaving_atom": 92}, {"atoms": "Ta6–O8", "group": "OH", "length_ang": 1.981, "bond_order": 0.79, "charge": -0.87, "hydrogen_bonds_accepted": 0, "angle_from_the_leaving_atom": 85}, {"atoms": "Ta6–O9", "group": "OH", "length_ang": 2.047, "bond_order": 0.62, "charge": -0.85, "hydrogen_bonds_accepted": 1, "angle_from_the_leaving_atom": 82}, {"atoms": "Ta6–Cl10", "group": "Cl", "length_ang": 2.702, "bond_order": 0.35, "charge": -0.71, "hydrogen_bonds_accepted": 0, "angle_from_the_leaving_atom": 80}, {"atoms": "Ta6–O12", "group": "OH", "length_ang": 1.962, "bond_order": 0.84, "charge": -0.84, "hydrogen_bonds_accepted": 0, "angle_from_the_leaving_atom": 167}]}, {"point": "saddle 2", "what": "Between the two ends of its descents, Ta6–O5 breaks.", "unstable_mode_per_cm": "99i", "that_mode_mostly_changes": ["O5–Ta6"], "free_energy_at_25_C_kJ_per_mol": {"ωB97M-V": -9.0, "PBE0-D3(BJ)": 7.2, "r²SCAN-D4": -9.7, "LC-ωPBE-D3(BJ)": -6.9, "ωB97M-V in C-PCM": -49.4}, "energy_without_thermal_terms_by_ωB97M-V_kJ_per_mol": -99.3, "centre": "Ta6", "centre's_charge": 1.84, "centre's_neighbours": [{"atoms": "Ta6–O5", "group": "OH(Ta), which leaves", "length_ang": 3.221, "bond_order": 0.03, "charge": -0.87, "hydrogen_bonds_accepted": 1}, {"atoms": "Ta6–O7", "group": "O", "length_ang": 1.764, "bond_order": 1.72, "charge": -0.79, "hydrogen_bonds_accepted": 0, "angle_from_the_leaving_atom": 167}, {"atoms": "Ta6–O8", "group": "OH", "length_ang": 1.947, "bond_order": 0.89, "charge": -0.84, "hydrogen_bonds_accepted": 0, "angle_from_the_leaving_atom": 59}, {"atoms": "Ta6–O9", "group": "OH", "length_ang": 2.02, "bond_order": 0.66, "charge": -0.86, "hydrogen_bonds_accepted": 1, "angle_from_the_leaving_atom": 81}, {"atoms": "Ta6–Cl10", "group": "Cl", "length_ang": 2.493, "bond_order": 0.6, "charge": -0.57, "hydrogen_bonds_accepted": 0, "angle_from_the_leaving_atom": 78}, {"atoms": "Ta6–O12", "group": "OH", "length_ang": 2.009, "bond_order": 0.67, "charge": -0.82, "hydrogen_bonds_accepted": 1, "angle_from_the_leaving_atom": 82}], "other_imaginary_modes_counted_as_real_per_cm": ["8i"]}, {"point": "the products' complex", "molecules": "TaH₇O₆ + TaH₃O₄Cl⁻", "free_energy_at_25_C_kJ_per_mol": {"ωB97M-V": -28.4, "PBE0-D3(BJ)": -14.9, "r²SCAN-D4": -34.1, "LC-ωPBE-D3(BJ)": -28.5, "ωB97M-V in C-PCM": -79.0}, "energy_without_thermal_terms_by_ωB97M-V_kJ_per_mol": -107.3, "centre": "Ta6", "centre's_charge": 1.87, "centre's_neighbours": [{"atoms": "Ta6–O5", "group": "OH(Ta), which leaves", "length_ang": 3.893, "bond_order": 0, "charge": -0.84, "hydrogen_bonds_accepted": 1}, {"atoms": "Ta6–O7", "group": "O", "length_ang": 1.784, "bond_order": 1.55, "charge": -0.81, "hydrogen_bonds_accepted": 1}, {"atoms": "Ta6–O8", "group": "OH", "length_ang": 2.008, "bond_order": 0.69, "charge": -0.85, "hydrogen_bonds_accepted": 1}, {"atoms": "Ta6–O9", "group": "OH", "length_ang": 1.967, "bond_order": 0.82, "charge": -0.86, "hydrogen_bonds_accepted": 0}, {"atoms": "Ta6–Cl10", "group": "Cl", "length_ang": 2.549, "bond_order": 0.53, "charge": -0.61, "hydrogen_bonds_accepted": 0}, {"atoms": "Ta6–O12", "group": "OH", "length_ang": 1.916, "bond_order": 0.95, "charge": -0.83, "hydrogen_bonds_accepted": 0}], "imaginary_modes_counted_as_real_per_cm": ["14i"]}], "barrier": {"at_25_C_kJ_per_mol": {"ωB97M-V": 63.6, "PBE0-D3(BJ)": 56.7, "r²SCAN-D4": 62.6, "LC-ωPBE-D3(BJ)": 64.2, "ωB97M-V in C-PCM": 76.4}, "range_over_the_methods_kJ_per_mol": 19.7, "that_range_as_percent_of_ωB97M-V's_barrier": 31, "by_ωB97M-V_it_runs": "from intermediate 2, a side well that is reached more easily than that top, to saddle 2", "its_parts_by_ωB97M-V_kJ_per_mol": {"energy_in_a_vacuum": 45.8, "the_continuum": 15.4, "zero_point_energy": 1.9, "thermal_enthalpy": -2.7, "minus_T_times_entropy": 3.3}, "the_same_rise_by_the_structures'_B3LYP-D4_kJ_per_mol": 58.0}, "rates": [{"celsius": 25, "barrier_by_ωB97M-V_kJ_per_mol": 63.6, "log10_of_the_rate_per_second_with_1_mol_per_L_of_etchant": {"ωB97M-V": 1.6, "PBE0-D3(BJ)": 2.9, "r²SCAN-D4": 1.8, "LC-ωPBE-D3(BJ)": 1.6, "ωB97M-V in C-PCM": -0.6}}, {"celsius": 80, "barrier_by_ωB97M-V_kJ_per_mol": 64.2, "log10_of_the_rate_per_second_with_1_mol_per_L_of_etchant": {"ωB97M-V": 3.4, "PBE0-D3(BJ)": 4.4, "r²SCAN-D4": 3.5, "LC-ωPBE-D3(BJ)": 3.3, "ωB97M-V in C-PCM": 1.5}}], "another_path": {"mechanism": "binding first: the metal takes a new group, beside its waters or in place of one, and the bond breaks afterwards", "points": ["the reactants' complex", {"point": "saddle 3", "what": "Between the two ends of its descents, Ta6–Cl10 forms.", "unstable_mode_per_cm": "47i", "that_mode_mostly_changes": ["Ta6–Cl10"], "free_energy_at_25_C_kJ_per_mol": {"ωB97M-V": -48.7, "PBE0-D3(BJ)": -32.7, "r²SCAN-D4": -52.3, "LC-ωPBE-D3(BJ)": -47.6, "ωB97M-V in C-PCM": -100.6}, "energy_without_thermal_terms_by_ωB97M-V_kJ_per_mol": -131.7, "centre": "Ta6", "centre's_charge": 1.91, "centre's_neighbours": [{"atoms": "Ta6–O5", "group": "O(Ta), which leaves", "length_ang": 2.026, "bond_order": 0.62, "charge": -0.8, "hydrogen_bonds_accepted": 0}, {"atoms": "Ta6–O7", "group": "O", "length_ang": 1.771, "bond_order": 1.67, "charge": -0.83, "hydrogen_bonds_accepted": 0, "angle_from_the_leaving_atom": 103}, {"atoms": "Ta6–O8", "group": "OH", "length_ang": 1.984, "bond_order": 0.77, "charge": -0.88, "hydrogen_bonds_accepted": 0, "angle_from_the_leaving_atom": 155}, {"atoms": "Ta6–O9", "group": "OH", "length_ang": 2.054, "bond_order": 0.59, "charge": -0.86, "hydrogen_bonds_accepted": 1, "angle_from_the_leaving_atom": 79}, {"atoms": "Ta6–Cl10", "group": "Cl", "length_ang": 3.724, "bond_order": 0.04, "charge": -0.79, "hydrogen_bonds_accepted": 2, "angle_from_the_leaving_atom": 78}, {"atoms": "Ta6–O12", "group": "OH", "length_ang": 1.972, "bond_order": 0.81, "charge": -0.88, "hydrogen_bonds_accepted": 0, "angle_from_the_leaving_atom": 88}]}, {"point": "intermediate 2", "what": "an intermediate with the bond whole, and a new group other than water on the metal", "molecules": "Ta₂H₁₀O₁₀Cl⁻", "free_energy_at_25_C_kJ_per_mol": {"ωB97M-V": -72.6, "PBE0-D3(BJ)": -49.5, "r²SCAN-D4": -72.3, "LC-ωPBE-D3(BJ)": -71.1, "ωB97M-V in C-PCM": -125.8}, "energy_without_thermal_terms_by_ωB97M-V_kJ_per_mol": -160.5, "centre": "Ta6", "centre's_charge": 1.89, "centre's_neighbours": [{"atoms": "Ta6–O5", "group": "O(Ta), which leaves", "length_ang": 1.879, "bond_order": 1.05, "charge": -0.79, "hydrogen_bonds_accepted": 0}, {"atoms": "Ta6–O7", "group": "OH", "length_ang": 1.982, "bond_order": 0.8, "charge": -0.86, "hydrogen_bonds_accepted": 0, "angle_from_the_leaving_atom": 101}, {"atoms": "Ta6–O8", "group": "OH", "length_ang": 1.955, "bond_order": 0.87, "charge": -0.82, "hydrogen_bonds_accepted": 0, "angle_from_the_leaving_atom": 96}, {"atoms": "Ta6–O9", "group": "OH", "length_ang": 2.039, "bond_order": 0.64, "charge": -0.84, "hydrogen_bonds_accepted": 1, "angle_from_the_leaving_atom": 92}, {"atoms": "Ta6–Cl10", "group": "Cl", "length_ang": 2.594, "bond_order": 0.47, "charge": -0.65, "hydrogen_bonds_accepted": 0, "angle_from_the_leaving_atom": 170}, {"atoms": "Ta6–O12", "group": "OH", "length_ang": 2.025, "bond_order": 0.67, "charge": -0.84, "hydrogen_bonds_accepted": 1, "angle_from_the_leaving_atom": 88}], "imaginary_modes_counted_as_real_per_cm": ["14i"]}, {"point": "saddle 4", "what": "Between the two ends of its descents, Ta6–O5 breaks.", "unstable_mode_per_cm": "68i", "that_mode_mostly_changes": ["O5–Ta6"], "free_energy_at_25_C_kJ_per_mol": {"ωB97M-V": -6.7, "PBE0-D3(BJ)": 11.2, "r²SCAN-D4": -7.3, "LC-ωPBE-D3(BJ)": -2.2, "ωB97M-V in C-PCM": -48.3}, "energy_without_thermal_terms_by_ωB97M-V_kJ_per_mol": -97.0, "centre": "Ta6", "centre's_charge": 1.84, "centre's_neighbours": [{"atoms": "Ta6–O5", "group": "O(Ta), which leaves", "length_ang": 3.149, "bond_order": 0.04, "charge": -0.79, "hydrogen_bonds_accepted": 1}, {"atoms": "Ta6–O7", "group": "O", "length_ang": 1.761, "bond_order": 1.74, "charge": -0.79, "hydrogen_bonds_accepted": 0, "angle_from_the_leaving_atom": 165}, {"atoms": "Ta6–O8", "group": "OH", "length_ang": 2.018, "bond_order": 0.67, "charge": -0.87, "hydrogen_bonds_accepted": 1, "angle_from_the_leaving_atom": 82}, {"atoms": "Ta6–O9", "group": "OH", "length_ang": 1.955, "bond_order": 0.85, "charge": -0.86, "hydrogen_bonds_accepted": 0, "angle_from_the_leaving_atom": 60}, {"atoms": "Ta6–Cl10", "group": "Cl", "length_ang": 2.519, "bond_order": 0.57, "charge": -0.59, "hydrogen_bonds_accepted": 0, "angle_from_the_leaving_atom": 82}, {"atoms": "Ta6–O12", "group": "OH", "length_ang": 2.002, "bond_order": 0.69, "charge": -0.82, "hydrogen_bonds_accepted": 1, "angle_from_the_leaving_atom": 83}]}, "the products' complex"], "barrier_at_25_C_kJ_per_mol": {"ωB97M-V": 65.9, "PBE0-D3(BJ)": 60.7, "r²SCAN-D4": 65.0, "LC-ωPBE-D3(BJ)": 68.8, "ωB97M-V in C-PCM": 77.5}}, "net_reaction": {"about": "That bond's reaction with the neutral reagent, between separate molecules in the continuum with no explicit water, each at 1 mol/L but for water, which is pure. Against eight measured equilibria, ωB97M-V's net reactions are 28 kJ/mol (109%) too favourable for the four in which HF replaces a borate's OH, and 6 (47%) off on average for the rest.", "smiles": "Cl + [O]=[Ta]([OH])([OH])[O][Ta](=[O])([OH])[OH] >> [O]=[Ta]([OH])([OH])[Cl] + [O]=[Ta]([OH])([OH])[OH]", "free_energy_at_25_C_kJ_per_mol": {"ωB97M-V": -10.1, "PBE0-D3(BJ)": -14.3, "r²SCAN-D4": -13.2, "LC-ωPBE-D3(BJ)": -6.6, "CCSD(T)": -5.7, "ωB97M-V in C-PCM": -8.8}, "energy_without_thermal_terms_by_ωB97M-V_kJ_per_mol": -4.9}, "starts_in_the_search": 10712, "series": ["MO(OH)₂–OMO(OH)₂, in which what changes is the element M", "TaO(OH)₂–OTaO(OH)₂ with each etchant"], "structures_ang": {"the separate cluster": ["O -0.142 1.440 -2.378", "Ta -0.532 1.682 -0.681", "O -2.404 2.093 -0.513", "O 0.510 3.146 0.005", "O -0.118 0.062 0.274", "Ta 0.558 -1.716 0.570", "O 1.246 -2.305 -0.937", "O -0.866 -2.887 1.118", "O 1.922 -1.690 1.924", "H -3.028 2.115 -1.255", "H 1.171 3.635 -0.509", "H -1.169 -3.655 0.610", "H 2.852 -1.922 1.772"], "the reactants' complex": ["O 2.559 -1.676 0.558", "Ta 1.617 -0.308 -0.423", "O 2.109 -0.937 -2.196", "O 2.924 1.109 -0.361", "O 0.469 0.285 0.957", "Ta -1.448 0.383 1.573", "O -0.746 0.203 3.421", "O -1.998 -1.202 0.952", "O -1.519 1.748 0.069", "Cl -0.634 -1.125 -3.800", "O 0.254 0.969 -1.659", "O -3.117 1.133 2.287", "O -0.051 -1.795 -0.802", "H 1.506 -1.113 -2.946", "H -0.842 -1.679 -0.202", "H 2.445 -1.821 1.510", "H -2.391 2.095 -0.171", "H -0.507 1.329 -1.100", "H 2.965 1.757 0.359", "H -3.222 2.045 2.596", "H -0.139 0.495 -2.432", "H -0.388 -1.765 -1.731", "H 0.154 -0.131 3.544"], "saddle 1": ["O 0.581 -2.090 -0.786", "Ta 1.032 -0.408 -1.612", "O 2.949 -0.604 -1.498", "O 0.850 -1.016 -3.439", "O 0.621 0.303 0.346", "Ta -0.601 -0.294 1.979", "O -0.382 -2.046 1.819", "O -1.997 0.303 0.628", "O -1.978 -0.220 3.369", "Cl 0.257 3.025 1.645", "O -1.205 -0.143 -1.777", "O 0.863 0.329 3.132", "O 1.156 1.490 -2.018", "H 3.359 -1.439 -1.224", "H 0.251 -2.264 0.123", "H -2.923 0.169 0.877", "H -2.377 0.614 3.659", "H -1.486 0.565 -2.377", "H 0.026 -1.201 -3.913", "H 1.031 1.289 3.054", "H -1.618 0.057 -0.868", "H 0.869 2.303 -1.581", "H 0.722 1.279 0.463"], "intermediate 1": ["O 1.305 2.953 0.032", "Ta 1.153 1.446 -0.873", "O 0.195 2.157 -2.423", "O 2.944 1.240 -1.654", "O -0.607 0.741 0.047", "Ta -1.468 -1.126 0.783", "O -0.697 -2.083 -0.514", "O -3.110 -0.558 -0.169", "O 0.160 -1.075 2.022", "Cl -2.406 0.591 2.647", "O 1.976 0.137 0.698", "O -2.322 -2.574 1.795", "O 0.903 -0.616 -1.990", "H -0.050 1.547 -3.136", "H 0.319 -1.264 -1.493", "H -3.711 0.073 0.252", "H 0.039 -0.610 2.863", "H 2.679 -0.477 0.434", "H 3.647 1.854 -1.398", "H -2.868 -2.380 2.571", "H 1.304 -0.382 1.276", "H 1.733 -1.081 -2.175", "H -1.117 1.486 0.404"], "saddle 2": ["O -2.521 -2.273 -0.973", "Ta -1.924 -0.699 -0.415", "O -0.483 -1.644 1.017", "O -2.918 0.520 -1.584", "O -0.200 -0.561 -1.445", "Ta 2.643 0.267 -0.179", "O 4.343 0.447 0.255", "O 2.425 -1.433 -1.103", "O 1.565 1.877 0.393", "Cl 2.693 1.439 -2.378", "O -3.073 -0.525 1.192", "O 1.835 -0.560 1.464", "O -1.035 1.316 0.452", "H -0.857 -1.934 1.863", "H -1.407 1.740 1.239", "H 1.491 -1.532 -1.393", "H 1.710 2.712 -0.077", "H -0.035 0.271 -1.914", "H -3.521 0.160 -2.251", "H 1.830 -0.026 2.274", "H 0.411 -1.210 1.217", "H -0.059 1.539 0.438", "H -2.913 0.106 1.907"], "the products' complex": ["O 0.109 -3.327 1.114", "Ta -0.602 -1.982 -0.136", "O -0.326 -0.617 1.659", "O 1.069 -1.239 -0.682", "O -1.455 -0.365 -1.020", "Ta 1.049 2.507 -0.221", "O 0.388 1.881 1.313", "O 2.355 1.114 -0.838", "O 0.474 4.378 -0.419", "Cl 3.199 3.586 0.622", "O -0.747 -3.222 -1.619", "O -0.195 1.876 -1.533", "O -2.392 -2.268 0.657", "H -0.054 0.343 1.516", "H -3.127 -1.639 0.670", "H 3.266 1.125 -0.509", "H 1.028 5.150 -0.238", "H -2.395 -0.180 -0.886", "H 1.578 -0.390 -0.749", "H -0.702 1.020 -1.368", "H -1.080 -0.604 2.268", "H 0.036 -3.285 2.078", "H -1.473 -3.863 -1.676"], "saddle 3": ["O -1.528 1.102 0.578", "Ta -0.889 -0.939 1.258", "O 0.854 0.224 2.008", "O -2.528 -1.660 0.529", "O 0.134 -0.876 -0.310", "Ta 1.457 -0.262 -1.715", "O 2.566 -1.637 -1.845", "O 2.399 1.084 -2.827", "O 2.009 0.916 -0.124", "Cl -1.433 2.017 -2.284", "O -0.169 -2.562 2.020", "O 0.079 -0.604 -3.084", "O -1.685 -0.303 2.920", "H 1.404 0.599 1.225", "H -2.336 1.473 0.965", "H 2.137 2.016 -2.789", "H 2.763 1.512 -0.230", "H 0.695 0.937 2.645", "H -2.625 -1.896 -0.406", "H -0.608 0.098 -3.088", "H -1.623 0.526 3.413", "H -1.503 1.380 -0.387", "H 0.430 -3.143 1.526"], "intermediate 2": ["O 2.114 -2.340 1.353", "Ta 1.290 -1.697 -0.080", "O 2.876 -1.248 -1.143", "O 0.833 -3.424 -0.931", "O 0.952 0.194 0.512", "Ta -0.189 1.677 0.698", "O -0.214 1.877 2.670", "O 1.218 3.032 0.638", "O -1.821 0.480 0.949", "Cl -1.869 3.645 0.533", "O -0.786 -1.873 0.700", "O -0.533 1.576 -1.295", "O 0.119 -0.865 -1.992", "H 2.740 -0.863 -2.023", "H 1.180 3.950 0.939", "H -0.200 0.076 -1.836", "H -2.445 0.602 1.678", "H -1.371 -2.503 0.253", "H 0.241 -3.483 -1.694", "H -1.265 2.063 -1.699", "H -1.297 -1.001 0.821", "H -0.661 -1.369 -2.270", "H -0.910 1.491 3.220"], "saddle 4": ["O 1.126 2.591 1.107", "Ta -0.259 1.347 0.409", "O 1.550 0.607 -0.716", "O -1.133 0.501 -1.131", "O -0.198 0.016 1.591", "Ta 0.039 -2.875 0.366", "O 0.432 -4.562 0.050", "O -1.439 -2.201 -0.831", "O 1.114 -2.371 1.920", "Cl -1.893 -3.304 1.925", "O -1.817 2.291 1.158", "O 1.233 -1.964 -0.957", "O -0.248 3.045 -1.295", "H 1.491 -0.392 -0.863", "H -0.212 3.975 -1.022", "H -2.352 -2.345 -0.543", "H 0.898 -1.444 2.161", "H -2.124 3.095 0.714", "H -1.277 -0.476 -1.063", "H 1.655 3.172 0.543", "H 1.986 -2.461 -1.311", "H -0.957 2.987 -1.956", "H 2.386 0.769 -0.253"]}, "run_times": ["search by a learned potential (OrbMol-v2) plus a model of solvation, 6 runs (10 to 23 atoms): 110 to 1,445 s each on 16 vCPUs (AMD EPYC).", "convergence of saddles, with the descents to their ends, by B3LYP-D4 in C-PCM water, in PySCF, 6 runs (23 atoms): 606 to 1,101 s each on 16 vCPUs (AMD EPYC, Intel Xeon).", "relaxation of the lowest candidates by B3LYP-D4 in C-PCM water, in PySCF, 6 runs (23 atoms): 42 to 874 s each on 16 vCPUs (AMD EPYC, Intel Xeon).", "vibrations by B3LYP-D4 in C-PCM water, in PySCF, 9 runs (23 atoms): 534 to 912 s each on 32 vCPUs (AMD EPYC, Intel Xeon).", "def2-TZVPD single points in PySCF, in four functionals in SMD water, and in ωB97M-V also in C-PCM and a vacuum, 11 runs (23 atoms): 665 to 1,105 s each on 8 vCPUs (AMD EPYC, Intel Xeon).", "relaxation of the lowest candidates by B3LYP-D4 in C-PCM water, in PySCF (13 atoms): 449 s on 8 vCPUs (AMD EPYC).", "vibrations by B3LYP-D4 in C-PCM water, in PySCF (13 atoms): 232 s on 16 vCPUs (AMD EPYC).", "relaxation of the lowest candidates by B3LYP-D4 in C-PCM water, in PySCF, 4 runs (2 to 10 atoms): 16 to 97 s each on 4 vCPUs (AMD EPYC).", "vibrations by B3LYP-D4 in C-PCM water, in PySCF, 4 runs (2 to 10 atoms): 7 to 147 s each on 4 vCPUs (AMD EPYC).", "search by a learned potential (OrbMol-v2) plus a model of solvation, 3 runs (2 to 8 atoms): 9 to 170 s each on 4 vCPUs (AMD EPYC).", "def2-TZVPD single points in PySCF, in four functionals in SMD water, and in ωB97M-V also in C-PCM and a vacuum, 5 runs (2 to 13 atoms): 9 to 359 s each on 4 vCPUs (AMD EPYC, Intel Xeon)."]}